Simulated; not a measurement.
{"formula": "Ca5Ge3H", "space_group": "I4/mcm", "property": "Raman spectrum", "method": {"name": "harmonic modes at Γ, from force constants by displacements in r²SCAN", "program": "The DFT code, with our own scripts for the modes and their symmetries", "known_error": "In our tests on 8 metals, half of 23 measured Raman lines were met within 2.1%, but three were 13 to 15% off."}, "notes": ["Only a few kinds of bond are examined in naming a mode's motion, so it may also stretch others.", "The lines' areas aren't calculated.", "Scattering by magnons is left out.", "The k-points can move a metal's low modes far: in our tests a denser mesh raised one by half in one metal, and made a large imaginary one real in another."], "caution": "Some of these results are doubtful; see the notes after them.", "structure": {"cell": {"a": 7.691, "c": 14.551}, "sites": [["Ca", "4c", 0, 0, 0], ["Ca", "16l", 0.1667, 0.6667, 0.1498], ["Ge", "4a", 0, 0, 0.25], ["Ge", "8h", 0.3839, 0.8839, 0], ["H", "4b", 0, 0.5, 0.25]], "relaxed_in": "r²SCAN", "starting_structure": "a calculated one from the Materials Project"}, "values": {"lines_allowed_by_symmetry": 15, "strongest_line_cm-1": null, "strongest_line_percent_of_area": null, "strongest_line_efficiency_1e-9_per_cm_per_sr": null, "total_efficiency_1e-9_per_cm_per_sr": null, "lines": [{"frequency_cm-1": 113, "symmetry": "Eg", "kinetic_energy_and_motion": "Ca 50%, Ge 49%"}, {"frequency_cm-1": 117, "symmetry": "Eg", "kinetic_energy_and_motion": "Ge 95%"}, {"frequency_cm-1": 123, "symmetry": "B1g", "kinetic_energy_and_motion": "Ge 53%, Ca 47%"}, {"frequency_cm-1": 136, "symmetry": "Eg", "kinetic_energy_and_motion": "Ca 73%, Ge 27%"}, {"frequency_cm-1": 142, "symmetry": "B2g", "kinetic_energy_and_motion": "Ca 90%"}, {"frequency_cm-1": 144, "symmetry": "B1g", "kinetic_energy_and_motion": "Ca 53%, Ge 47%"}, {"frequency_cm-1": 155, "symmetry": "Eg", "kinetic_energy_and_motion": "Ca 71%, Ge 29%"}, {"frequency_cm-1": 160, "symmetry": "B2g", "kinetic_energy_and_motion": "Ca 58%, Ge 42%"}, {"frequency_cm-1": 175, "symmetry": "A1g", "kinetic_energy_and_motion": "Ca 81%, Ge 19%"}, {"frequency_cm-1": 195, "symmetry": "Eg", "kinetic_energy_and_motion": "Ca 100%"}, {"frequency_cm-1": 206, "symmetry": "A1g", "kinetic_energy_and_motion": "Ca 54%, Ge 46%"}, {"frequency_cm-1": 230, "symmetry": "B2g", "kinetic_energy_and_motion": "Ca 51%, Ge 49%"}, {"frequency_cm-1": 238, "symmetry": "A1g", "kinetic_energy_and_motion": "Ca 65%, Ge 35%"}, {"frequency_cm-1": 816, "symmetry": "Eg", "kinetic_energy_and_motion": "H 99%; stretches Ca–H"}, {"frequency_cm-1": 893, "symmetry": "B2g", "kinetic_energy_and_motion": "H 99%; stretches Ca–H"}], "optical_modes_by_where_symmetry_allows_them": {"Raman": "3A1g + 2B1g + 4B2g + 6Eg", "infrared": "5A2u + 8Eu", "neither Raman nor infrared": "2A1u + 3A2g + 3B1u + B2u"}}, "ground_state": {"method": "r²SCAN", "program": "dft", "energy_above_hull_meV_per_atom": 0, "magnetic_order": "ferromagnetic"}, "notes_on_the_results": {"notes": ["In r²SCAN the crystal has no gap, so any laser would be in resonance.", "A separate calculation of its harmonic spectrum, by frozen waves, found no imaginary mode at its own wavevectors.", "The remaining notes are on the crystal's structure and ground state.", "DFT often gives a metal weak moments that the real one lacks, so this one's may not be real."]}, "run_times": {"this_property": ["r²SCAN finite-difference Γ-point phonons with their ground state (18 atoms, 200 k-points, spin-polarised): 13 min on 16 vCPUs (Intel Xeon)."]}}